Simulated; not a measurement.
{"material": "amorphous Hf₀.₉Si₀.₁O₁.₄₅N₀.₃₆ on Si", "family": "amorphous insulators on silicon, germanium and other cubic channels", "design": {"channel": "Si", "host": "Hf", "guest": "Si", "share": 0.1, "nitrogen": 0.2}, "what": "one periodic stack of amorphous Hf₀.₉Si₀.₁O₁.₄₅N₀.₃₆ and Si(001), with two interfaces", "formula": "Hf37N18O71Si92", "method": "A stack is periodic, with two abrupt interfaces on Si(001), and has no native oxide, interlayer, hydrogen or fixed charge. The insulator has just enough extra anions to take the electrons of the faces' cut bonds. The insulator was melted and quenched between the faces by the learned potential PET-MAD, with every mass set to 25 u, under restraints that keep the channel whole, its back bonds free of anions, the anions apart and the film unpolarised. Then r²SCAN relaxed it for up to about eight steps at one k-point, with the channel's inner planes held, and lined up the two sides by the potentials at their atoms. The insulator's edges are medians over 6 cells of the glass alone, which PET-MAD quenched and r²SCAN relaxed. They are from PBE0 with 1/ε∞ of exact exchange, in one snapshot of PET-MAD's zero-point and 300 K vibrations. The channel's edges are HSE06's at r²SCAN's lattice, with the valence edge raised as spin–orbit coupling raises r²SCAN's. The code is our DFT code, but for the channel's lattice and spin–orbit shift and the glass's ε∞, which are VASP's.", "check_against_measurements": {"summary": "This method failed its check, against internal photoemission from one group on 12 channels and photoemission from seven groups on silicon. Between channels, a change in the insulator's conduction edge over the channel's valence edge was 0.68 eV off (root mean square), where 0.5 was allowed and predicting no change gives 0.70. A change of insulator was 0.69 eV off for electrons, against 0.64, and 0.87 for holes, against 0.92. Without silica, both were about twice as far off as predicting no change. Against internal photoemission, the conduction edges of insulators other than silica lay 0.5 eV too low on silicon, on average, and 0.5 eV too high on germanium. Barriers for holes were 0.7 eV too high on average, and Al₂O₃'s and HfO₂'s on silicon 0.9 to 2.3 eV too high. Nine of the alloy channels weren't compared, SiGe among them. The channel's gap, which the barrier for electrons subtracts, is unchecked, as are the density, the permittivity and the bonds.", "properties": {}}, "caveats": ["The potential feels no long-range field, and it sets where the ions near the interface end up, and so the interface's dipole. Melting eight pairs again in r²SCAN moved their mean barriers by up to 0.7 eV, and the standard errors leave that out.", "A stack has a gap if r²SCAN gives it over 0.3 eV at its one k-point. The others are averaged in, and the mean is unsound if they are the majority.", "By our own rule, a cell is partly crystallised if its cations' strongest Bragg peak is over half a perfect crystal's. Glassy ones have 0.15 to 0.4 of it, and some lie between.", "The hybrid's gaps of these glasses can miss those of real films by about 2 eV either way. Silica's is 9.9 eV against a measured 8.9 (Afanas'ev and Stesmans, 2000)."], "against_photoemission": "This very pair wasn't compared. In the check's Hf₀.₉Si₀.₁O₂ on Si, the insulator's conduction edge over the channel's valence edge is 0.25 eV below one group's measured value, and the barrier for holes is 0.63 eV above one group's measured value. Nitrogen moves the valence edge, and this design may miss by another amount.", "this_stack": {"electron_barrier_ev": 0.962, "hole_barrier_ev": 2.861, "r2scan_gap_at_one_k_point_ev": 0.386}, "mean_of_all_stacks": {"electron_barrier_ev": 1.272, "hole_barrier_ev": 2.552, "percent_with_a_gap": 80.0}, "partly_crystallised": false, "strongest_bragg_peak_of_the_cations": 0.353, "mean_atom_of_the_channel_faces": {"bonds_to_insulator_anions": 1.875, "bonds_to_insulator_cations": 0.062, "bonds_along_the_face": 0.125, "share_with_under_four_bonds": 0.0}, "largest_force_left_ev_angstrom": 0.107, "quench_ps": 13.8, "structure_from_learned_potential": {"lattice_angstrom": [[10.88, 0.0, 0.0], [0.0, 10.88, 0.0], [0.0, 0.0, 31.052]], "sites_fractional": [["Si", 0.9458, 0.9404, 0.4371], ["Si", 0.2679, 0.2782, 0.449], ["Si", 0.9652, 0.4632, 0.4433], ["Si", 0.2536, 0.7658, 0.4349], ["Si", 0.455, 0.9677, 0.44], ["Si", 0.7627, 0.2511, 0.4358], ["Si", 0.4897, 0.47, 0.4305], ["Si", 0.7829, 0.7811, 0.4331], ["Si", 0.1214, 0.3698, 0.3988], ["Si", 0.3615, 0.1259, 0.3987], ["Si", 0.1142, 0.8736, 0.3924], ["Si", 0.3735, 0.6236, 0.3937], ["Si", 0.625, 0.357, 0.3888], ["Si", 0.8746, 0.1109, 0.3945], ["Si", 0.6168, 0.8751, 0.3956], ["Si", 0.8756, 0.6168, 0.3954], ["Si", 0.0007, 0.245, 0.3524], ["Si", 0.2441, 0.0016, 0.3515], ["Si", 0.9965, 0.7423, 0.3499], ["Si", 0.2434, 0.4969, 0.3521], ["Si", 0.4905, 0.2373, 0.3498], ["Si", 0.7429, 0.9974, 0.3503], ["Si", 0.4991, 0.7475, 0.3503], ["Si", 0.7478, 0.4972, 0.3503], ["Si", 0.125, 0.125, 0.3066], ["Si", 0.375, 0.375, 0.3066], ["Si", 0.125, 0.625, 0.3066], ["Si", 0.375, 0.875, 0.3066], ["Si", 0.625, 0.125, 0.3066], ["Si", 0.875, 0.375, 0.3066], ["Si", 0.625, 0.625, 0.3066], ["Si", 0.875, 0.875, 0.3066], ["Si", 0.0, 0.0, 0.2628], ["Si", 0.25, 0.25, 0.2628], ["Si", 0.0, 0.5, 0.2628], ["Si", 0.25, 0.75, 0.2628], ["Si", 0.5, 0.0, 0.2628], ["Si", 0.75, 0.25, 0.2628], ["Si", 0.5, 0.5, 0.2628], ["Si", 0.75, 0.75, 0.2628], ["Si", 0.125, 0.375, 0.219], ["Si", 0.375, 0.125, 0.219], ["Si", 0.125, 0.875, 0.219], ["Si", 0.375, 0.625, 0.219], ["Si", 0.625, 0.375, 0.219], ["Si", 0.875, 0.125, 0.219], ["Si", 0.625, 0.875, 0.219], ["Si", 0.875, 0.625, 0.219], ["Si", 0.0, 0.25, 0.1752], ["Si", 0.25, 0.0, 0.1752], ["Si", 0.0, 0.75, 0.1752], ["Si", 0.25, 0.5, 0.1752], ["Si", 0.5, 0.25, 0.1752], ["Si", 0.75, 0.0, 0.1752], ["Si", 0.5, 0.75, 0.1752], ["Si", 0.75, 0.5, 0.1752], ["Si", 0.125, 0.125, 0.1314], ["Si", 0.375, 0.375, 0.1314], ["Si", 0.125, 0.625, 0.1314], ["Si", 0.375, 0.875, 0.1314], ["Si", 0.625, 0.125, 0.1314], ["Si", 0.875, 0.375, 0.1314], ["Si", 0.625, 0.625, 0.1314], ["Si", 0.875, 0.875, 0.1314], ["Si", 0.0052, 0.0013, 0.0852], ["Si", 0.2453, 0.25, 0.0871], ["Si", 0.9994, 0.5025, 0.0846], ["Si", 0.249, 0.7497, 0.0868], ["Si", 0.5018, 0.0026, 0.0882], ["Si", 0.7506, 0.2523, 0.0851], ["Si", 0.5063, 0.5013, 0.0865], ["Si", 0.7521, 0.7459, 0.0855], ["Si", 0.1279, 0.3772, 0.0408], ["Si", 0.3742, 0.1256, 0.0454], ["Si", 0.1352, 0.8786, 0.04], ["Si", 0.379, 0.6271, 0.0443], ["Si", 0.6369, 0.3875, 0.0394], ["Si", 0.8837, 0.1331, 0.0406], ["Si", 0.6306, 0.8819, 0.0444], ["Si", 0.8746, 0.6241, 0.0368], ["Si", 0.9871, 0.2766, 0.9936], ["Si", 0.2866, 0.9836, 0.9953], ["Si", 0.9909, 0.7703, 0.9974], ["Si", 0.2853, 0.4752, 0.0003], ["Si", 0.4886, 0.2666, 0.0058], ["Si", 0.7849, 0.9787, 0.0009], ["Si", 0.4845, 0.7773, 0.0031], ["Si", 0.7773, 0.4861, 0.9828], ["O", 0.9636, 0.9614, 0.4883], ["Hf", 0.9671, 0.6177, 0.825], ["Hf", 0.3917, 0.8786, 0.5299], ["N", 0.4504, 0.321, 0.6424], ["O", 0.2688, 0.2746, 0.8825], ["O", 0.4259, 0.622, 0.7174], ["O", 0.5169, 0.9809, 0.5692], ["O", 0.7811, 0.6166, 0.8198], ["O", 0.0123, 0.5072, 0.4903], ["O", 0.5849, 0.4003, 0.8185], ["O", 0.5191, 0.496, 0.5554], ["O", 0.7348, 0.0271, 0.8708], ["O", 0.6692, 0.458, 0.7201], ["O", 0.0047, 0.9944, 0.7227], ["N", 0.5234, 0.3052, 0.9], ["O", 0.5316, 0.8379, 0.877], ["N", 0.3916, 0.3672, 0.9798], ["O", 0.7381, 0.7328, 0.4801], ["Hf", 0.112, 0.4475, 0.7262], ["O", 0.3846, 0.3759, 0.4479], ["Hf", 0.2754, 0.2692, 0.6489], ["O", 0.29, 0.6176, 0.6232], ["O", 0.4939, 0.2866, 0.7376], ["O", 0.7297, 0.8532, 0.8058], ["Hf", 0.5825, 0.9631, 0.831], ["O", 0.7854, 0.5073, 0.5469], ["Hf", 0.6511, 0.8625, 0.5968], ["Hf", 0.135, 0.1247, 0.9047], ["Hf", 0.1586, 0.3781, 0.8356], ["O", 0.4993, 0.9108, 0.7781], ["O", 0.9546, 0.7358, 0.5392], ["N", 0.7496, 0.9853, 0.5541], ["Si", 0.1545, 0.5442, 0.6305], ["Hf", 0.8132, 0.3772, 0.6805], ["Hf", 0.4456, 0.2407, 0.8408], ["O", 0.6874, 0.7027, 0.5721], ["O", 0.0477, 0.217, 0.9505], ["Hf", 0.5836, 0.3906, 0.6041], ["O", 0.846, 0.2858, 0.7988], ["N", 0.7735, 0.2179, 0.7203], ["N", 0.1787, 0.396, 0.6194], ["Hf", 0.6629, 0.2865, 0.7676], ["O", 0.0448, 0.7145, 0.9528], ["N", 0.5511, 0.5507, 0.6486], ["O", 0.0523, 0.7416, 0.8605], ["Hf", 0.3939, 0.7817, 0.7556], ["O", 0.2834, 0.3843, 0.7072], ["O", 0.5079, 0.0125, 0.4875], ["Hf", 0.1862, 0.8321, 0.8289], ["O", 0.2155, 0.9867, 0.8607], ["O", 0.2182, 0.1711, 0.596], ["O", 0.0059, 0.7811, 0.7854], ["N", 0.7318, 0.5303, 0.9314], ["Hf", 0.6416, 0.6148, 0.5156], ["O", 0.7148, 0.1862, 0.4806], ["Hf", 0.3122, 0.2403, 0.7573], ["O", 0.8466, 0.8242, 0.61], ["O", 0.5684, 0.7115, 0.9663], ["Hf", 0.3698, 0.4261, 0.9165], ["O", 0.2687, 0.5194, 0.865], ["Hf", 0.1915, 0.9633, 0.7038], ["Hf", 0.6222, 0.1498, 0.9162], ["Hf", 0.6371, 0.6931, 0.9112], ["O", 0.314, 0.6968, 0.8063], ["O", 0.7637, 0.73, 0.7417], ["O", 0.1197, 0.5749, 0.6806], ["Hf", 0.6238, 0.0952, 0.5314], ["O", 0.2695, 0.7695, 0.8888], ["O", 0.0429, 0.231, 0.855], ["Hf", 0.919, 0.9182, 0.5494], ["O", 0.2319, 0.8866, 0.7652], ["O", 0.9519, 0.0217, 0.8943], ["N", 0.3419, 0.3791, 0.8052], ["O", 0.2305, 0.4978, 0.5401], ["Hf", 0.4277, 0.5464, 0.8252], ["O", 0.6485, 0.2692, 0.554], ["Hf", 0.4319, 0.7138, 0.6542], ["O", 0.8819, 0.3759, 0.9777], ["Si", 0.8231, 0.9497, 0.907], ["O", 0.7443, 0.3323, 0.6265], ["O", 0.3432, 0.8418, 0.6939], ["O", 0.8896, 0.879, 0.9837], ["Si", 0.1735, 0.0256, 0.593], ["O", 0.0548, 0.6017, 0.5956], ["O", 0.5853, 0.5124, 0.467], ["Hf", 0.3726, 0.6089, 0.5607], ["O", 0.1815, 0.9633, 0.6406], ["Hf", 0.1485, 0.6323, 0.9091], ["O", 0.7496, 0.0184, 0.9487], ["O", 0.6106, 0.7956, 0.6601], ["Hf", 0.3607, 0.9194, 0.9095], ["N", 0.2462, 0.0371, 0.9454], ["O", 0.9732, 0.2984, 0.5497], ["O", 0.5563, 0.6674, 0.7894], ["Hf", 0.474, 0.4402, 0.6968], ["O", 0.0719, 0.5161, 0.786], ["N", 0.5124, 0.5566, 0.8837], ["Hf", 0.9384, 0.1983, 0.7464], ["O", 0.763, 0.2599, 0.8902], ["O", 0.2531, 0.1342, 0.7033], ["Hf", 0.6914, 0.6358, 0.6853], ["Hf", 0.8659, 0.6469, 0.5946], ["O", 0.8975, 0.0492, 0.796], ["O", 0.0319, 0.0261, 0.5792], ["Hf", 0.1538, 0.3179, 0.5522], ["Hf", 0.8731, 0.1659, 0.8487], ["O", 0.4518, 0.7719, 0.5938], ["O", 0.5675, 0.1721, 0.9744], ["O", 0.4827, 0.709, 0.5166], ["N", 0.9882, 0.3346, 0.7023], ["N", 0.3465, 0.8695, 0.4601], ["Si", 0.6988, 0.71, 0.79], ["O", 0.1559, 0.6885, 0.4632], ["O", 0.4807, 0.0664, 0.8804], ["N", 0.2144, 0.2494, 0.4972], ["O", 0.2585, 0.97, 0.5563], ["N", 0.8293, 0.5669, 0.6544], ["Hf", 0.8901, 0.8943, 0.7629], ["Hf", 0.1057, 0.6375, 0.5223], ["O", 0.607, 0.1536, 0.8114], ["O", 0.2565, 0.7393, 0.5385], ["N", 0.394, 0.8775, 0.9745], ["O", 0.0362, 0.504, 0.8697], ["O", 0.1302, 0.2831, 0.773], ["N", 0.8521, 0.3626, 0.4586], ["Hf", 0.6565, 0.4222, 0.8823], ["Hf", 0.8162, 0.3379, 0.5255], ["O", 0.7895, 0.8077, 0.9025], ["O", 0.3577, 0.1256, 0.8015], ["N", 0.244, 0.5323, 0.9513]]}, "structure_after_r2scan": {"lattice_angstrom": [[10.88, 0.0, 0.0], [0.0, 10.88, 0.0], [0.0, 0.0, 31.052]], "sites_fractional": [["Si", 0.9439, 0.9425, 0.4386], ["Si", 0.2652, 0.2823, 0.4517], ["Si", 0.9669, 0.4669, 0.4457], ["Si", 0.2533, 0.7688, 0.4358], ["Si", 0.456, 0.9696, 0.441], ["Si", 0.7636, 0.2556, 0.4372], ["Si", 0.4888, 0.4698, 0.4331], ["Si", 0.7816, 0.7845, 0.435], ["Si", 0.1213, 0.3731, 0.3988], ["Si", 0.361, 0.129, 0.3991], ["Si", 0.1125, 0.8767, 0.3934], ["Si", 0.3738, 0.6241, 0.3957], ["Si", 0.6237, 0.3591, 0.3903], ["Si", 0.8745, 0.1128, 0.3959], ["Si", 0.6174, 0.8763, 0.3955], ["Si", 0.8748, 0.62, 0.3962], ["Si", 0.0006, 0.2454, 0.3533], ["Si", 0.2438, 0.0023, 0.3525], ["Si", 0.9975, 0.7437, 0.3504], ["Si", 0.246, 0.4985, 0.3526], ["Si", 0.4914, 0.2392, 0.3504], ["Si", 0.7441, 0.9992, 0.3507], ["Si", 0.4982, 0.7472, 0.3514], ["Si", 0.7484, 0.4972, 0.3514], ["Si", 0.125, 0.125, 0.3066], ["Si", 0.375, 0.375, 0.3066], ["Si", 0.125, 0.625, 0.3066], ["Si", 0.375, 0.875, 0.3066], ["Si", 0.625, 0.125, 0.3066], ["Si", 0.875, 0.375, 0.3066], ["Si", 0.625, 0.625, 0.3066], ["Si", 0.875, 0.875, 0.3066], ["Si", 0.0, 0.0, 0.2628], ["Si", 0.25, 0.25, 0.2628], ["Si", 0.0, 0.5, 0.2628], ["Si", 0.25, 0.75, 0.2628], ["Si", 0.5, 0.0, 0.2628], ["Si", 0.75, 0.25, 0.2628], ["Si", 0.5, 0.5, 0.2628], ["Si", 0.75, 0.75, 0.2628], ["Si", 0.125, 0.375, 0.219], ["Si", 0.375, 0.125, 0.219], ["Si", 0.125, 0.875, 0.219], ["Si", 0.375, 0.625, 0.219], ["Si", 0.625, 0.375, 0.219], ["Si", 0.875, 0.125, 0.219], ["Si", 0.625, 0.875, 0.219], ["Si", 0.875, 0.625, 0.219], ["Si", 0.0, 0.25, 0.1752], ["Si", 0.25, 0.0, 0.1752], ["Si", 0.0, 0.75, 0.1752], ["Si", 0.25, 0.5, 0.1752], ["Si", 0.5, 0.25, 0.1752], ["Si", 0.75, 0.0, 0.1752], ["Si", 0.5, 0.75, 0.1752], ["Si", 0.75, 0.5, 0.1752], ["Si", 0.125, 0.125, 0.1314], ["Si", 0.375, 0.375, 0.1314], ["Si", 0.125, 0.625, 0.1314], ["Si", 0.375, 0.875, 0.1314], ["Si", 0.625, 0.125, 0.1314], ["Si", 0.875, 0.375, 0.1314], ["Si", 0.625, 0.625, 0.1314], ["Si", 0.875, 0.875, 0.1314], ["Si", 0.0045, 0.0011, 0.0864], ["Si", 0.2459, 0.2498, 0.088], ["Si", 0.9993, 0.5022, 0.0855], ["Si", 0.2498, 0.7493, 0.0877], ["Si", 0.5014, 0.0033, 0.0888], ["Si", 0.7499, 0.2532, 0.0862], ["Si", 0.5066, 0.5009, 0.0873], ["Si", 0.7522, 0.7459, 0.0864], ["Si", 0.1291, 0.3779, 0.0423], ["Si", 0.3746, 0.1269, 0.0461], ["Si", 0.1351, 0.8788, 0.0421], ["Si", 0.38, 0.6271, 0.0453], ["Si", 0.6378, 0.3883, 0.0404], ["Si", 0.8827, 0.1334, 0.0427], ["Si", 0.6308, 0.8824, 0.0457], ["Si", 0.8736, 0.6232, 0.038], ["Si", 0.9863, 0.2767, 0.9972], ["Si", 0.2848, 0.9827, 0.9984], ["Si", 0.9921, 0.7692, 0.0005], ["Si", 0.2869, 0.4754, 0.0022], ["Si", 0.4908, 0.2684, 0.0076], ["Si", 0.7856, 0.9789, 0.0033], ["Si", 0.486, 0.7772, 0.0052], ["Si", 0.7763, 0.4848, 0.9852], ["O", 0.962, 0.9651, 0.4899], ["Hf", 0.969, 0.6252, 0.8271], ["Hf", 0.3906, 0.8844, 0.5308], ["N", 0.4448, 0.329, 0.6444], ["O", 0.2631, 0.2709, 0.8873], ["O", 0.4204, 0.6268, 0.7198], ["O", 0.5158, 0.9861, 0.5705], ["O", 0.784, 0.6307, 0.8232], ["O", 0.0177, 0.5081, 0.4926], ["O", 0.6102, 0.4302, 0.8173], ["O", 0.5148, 0.503, 0.5579], ["O", 0.7358, 0.0301, 0.8733], ["O", 0.6681, 0.4689, 0.7206], ["O", 0.0063, 0.0029, 0.7254], ["N", 0.5225, 0.3058, 0.8985], ["O", 0.5344, 0.8372, 0.879], ["N", 0.3954, 0.371, 0.982], ["O", 0.7357, 0.7382, 0.4821], ["Hf", 0.1112, 0.456, 0.7282], ["O", 0.3827, 0.3779, 0.4517], ["Hf", 0.2702, 0.2746, 0.6507], ["O", 0.2874, 0.6241, 0.6261], ["O", 0.4938, 0.2975, 0.7407], ["O", 0.7295, 0.8618, 0.8068], ["Hf", 0.5846, 0.9638, 0.8334], ["O", 0.7797, 0.5103, 0.5489], ["Hf", 0.6489, 0.8683, 0.5988], ["Hf", 0.1302, 0.1223, 0.9086], ["Hf", 0.1563, 0.3839, 0.8378], ["O", 0.4952, 0.9163, 0.7819], ["O", 0.9511, 0.7392, 0.5404], ["N", 0.7473, 0.9911, 0.5564], ["Si", 0.1505, 0.5535, 0.6331], ["Hf", 0.8086, 0.3825, 0.6833], ["Hf", 0.4138, 0.2181, 0.8489], ["O", 0.6834, 0.7088, 0.5735], ["O", 0.0473, 0.2152, 0.9545], ["Hf", 0.5799, 0.3956, 0.6058], ["O", 0.8451, 0.2879, 0.8026], ["N", 0.7687, 0.2254, 0.7251], ["N", 0.17, 0.4028, 0.6238], ["Hf", 0.6555, 0.2923, 0.7735], ["O", 0.0463, 0.7148, 0.9558], ["N", 0.5488, 0.5586, 0.6503], ["O", 0.0564, 0.745, 0.8631], ["Hf", 0.393, 0.7873, 0.7574], ["O", 0.2822, 0.3919, 0.7099], ["O", 0.5093, 0.014, 0.4885], ["Hf", 0.1892, 0.8349, 0.8306], ["O", 0.2207, 0.9874, 0.8639], ["O", 0.2117, 0.1823, 0.5966], ["O", 0.007, 0.7902, 0.7889], ["N", 0.7308, 0.5283, 0.9336], ["Hf", 0.6375, 0.6197, 0.5171], ["O", 0.7168, 0.1938, 0.4833], ["Hf", 0.3154, 0.2504, 0.7594], ["O", 0.8426, 0.8284, 0.6116], ["O", 0.5699, 0.7131, 0.9677], ["Hf", 0.3741, 0.4315, 0.9182], ["O", 0.2699, 0.5203, 0.8675], ["Hf", 0.1942, 0.9715, 0.7055], ["Hf", 0.6228, 0.1543, 0.9174], ["Hf", 0.64, 0.693, 0.9132], ["O", 0.3175, 0.7012, 0.8092], ["O", 0.7691, 0.7346, 0.7436], ["O", 0.1151, 0.5851, 0.6833], ["Hf", 0.6214, 0.1, 0.5328], ["O", 0.2714, 0.7682, 0.8919], ["O", 0.0435, 0.2355, 0.8583], ["Hf", 0.9161, 0.9219, 0.5508], ["O", 0.2303, 0.8888, 0.7672], ["O", 0.9532, 0.023, 0.8979], ["N", 0.3519, 0.3739, 0.8124], ["O", 0.2271, 0.5057, 0.544], ["Hf", 0.4343, 0.5495, 0.8267], ["O", 0.6452, 0.2729, 0.5568], ["Hf", 0.4311, 0.7216, 0.6562], ["O", 0.8818, 0.3754, 0.9807], ["Si", 0.8231, 0.9521, 0.9093], ["O", 0.7338, 0.3302, 0.6314], ["O", 0.3443, 0.8507, 0.6962], ["O", 0.8906, 0.8786, 0.9877], ["Si", 0.1724, 0.0352, 0.5939], ["O", 0.0522, 0.6111, 0.5983], ["O", 0.5833, 0.5101, 0.4703], ["Hf", 0.3697, 0.6163, 0.5635], ["O", 0.1845, 0.9786, 0.6425], ["Hf", 0.1491, 0.6334, 0.9115], ["O", 0.7508, 0.0196, 0.9513], ["O", 0.6088, 0.8025, 0.6628], ["Hf", 0.3603, 0.916, 0.9131], ["N", 0.2423, 0.0329, 0.9483], ["O", 0.9653, 0.3047, 0.5525], ["O", 0.5587, 0.6761, 0.7908], ["Hf", 0.4728, 0.4484, 0.698], ["O", 0.0761, 0.5257, 0.7884], ["N", 0.5127, 0.5572, 0.886], ["Hf", 0.9331, 0.2031, 0.749], ["O", 0.7643, 0.2633, 0.8929], ["O", 0.2543, 0.1419, 0.7064], ["Hf", 0.693, 0.6418, 0.6865], ["Hf", 0.8622, 0.6513, 0.5949], ["O", 0.8984, 0.0519, 0.7991], ["O", 0.0304, 0.0271, 0.5812], ["Hf", 0.146, 0.3289, 0.5539], ["Hf", 0.8751, 0.1692, 0.8512], ["O", 0.4506, 0.778, 0.5962], ["O", 0.5696, 0.1755, 0.9755], ["O", 0.479, 0.7144, 0.5188], ["N", 0.9831, 0.3436, 0.7077], ["N", 0.3475, 0.8723, 0.4607], ["Si", 0.7015, 0.7176, 0.7913], ["O", 0.1565, 0.6958, 0.4658], ["O", 0.4792, 0.0611, 0.8855], ["N", 0.2091, 0.2566, 0.5], ["O", 0.261, 0.9799, 0.5582], ["N", 0.8284, 0.5704, 0.6554], ["Hf", 0.8927, 0.9003, 0.7637], ["Hf", 0.105, 0.6453, 0.524], ["O", 0.5964, 0.159, 0.8162], ["O", 0.254, 0.7474, 0.5416], ["N", 0.3923, 0.8771, 0.9783], ["O", 0.0346, 0.5081, 0.8718], ["O", 0.1353, 0.2965, 0.7766], ["N", 0.8531, 0.3676, 0.4597], ["Hf", 0.6589, 0.4231, 0.8815], ["Hf", 0.8103, 0.3411, 0.5265], ["O", 0.7911, 0.81, 0.9054], ["O", 0.3463, 0.1224, 0.8008], ["N", 0.245, 0.5325, 0.9533]]}, "definitions": "The barrier for holes is the channel's valence edge less the insulator's, and that for electrons is the insulator's conduction edge less the channel's. By our own rule, the glass's valence edge passes over one filled level for every 20 anions, which in oxides usually puts it 0.2 to 0.7 eV under the highest, and with nitrogen can put it further. Its conduction edge passes over up to as many empty levels that are spread over fewer than ten atoms.", "run_times": ["r²SCAN and HSE06 on the channel's crystal in our DFT code (8 atoms): 26 s on 16 vCPUs (Intel Xeon).", "melt, quench and vibrations of the glass with PET-MAD, 6 runs (107 atoms): 871 to 2,624 s each on 4 vCPUs (AMD EPYC, Intel Xeon).", "r²SCAN relaxation of the glass in our DFT code, 6 runs (107 atoms): 244 to 1,054 s each on 16 vCPUs (AMD EPYC, Intel Xeon).", "levels of the glass in our DFT code, once with HSE06 and twice with dielectric-dependent PBE0, 6 runs (107 atoms): 476 to 722 s each on 16 vCPUs (AMD EPYC, Intel Xeon).", "melt and quench of the insulator on the channel with PET-MAD, 10 runs (218 atoms): 851 to 2,001 s each on 16 vCPUs (AMD EPYC, Intel Xeon).", "r²SCAN relaxation of the stack in our DFT code, 10 runs (218 atoms): 180 to 528 s each on 16 vCPUs (AMD EPYC, Intel Xeon)."]}